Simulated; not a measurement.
{"formula": "Rb2UOs3O12", "space_group": "C2", "property": "electric field gradients and quadrupole couplings", "method": {"name": "r²SCAN", "program": "dft", "known_error": "These runs use the DFT code's usual PAW data, as the ground state did."}, "notes": ["The gradients are for atoms at rest. Vzz is the tensor's principal value of largest size. A coupling is the size of eQVzz/h, for the isotope's tabulated quadrupole moment Q (Stone, IAEA, INDC(NDS)-0833, 2021). A site's number counts its element's sites in the structure's order.", "Spin–orbit coupling is left out, which can move the gradients at and beside U and Os. In our tests it moved some heavy elements' by next to nothing, and Bi's in Bi₂Se₃ by over half.", "The gradients are those of the magnetic state, whose order, uneven filling of the orbitals or slight distortion can give a site a gradient or an asymmetry that the structure's symmetry forbids. Where it makes a site's atoms differ, the largest is given. An NQR line leaves out the hyperfine field of that order, which would split it.", "The gradient at Os depends on how its open d shell is filled, which spin–orbit coupling, left out here, can change. In our tests on four salts of Fe with nearly degenerate d orbitals, the splittings were mostly 1.6 to 3 times too large.", "The remaining notes are on the crystal's structure and ground state.", "Without a U, r²SCAN can turn an insulating oxide or halide with moments into a metal.", "The magnetic orders were compared without spin–orbit coupling, which is strong on Os, and can change which is lowest.", "r²SCAN can give a metal moments that are too large, or that the real one lacks, and can choose the wrong order."], "caution": "Some of these results are doubtful; see the notes after them.", "structure": {"cell": {"a": 12.42, "b": 7.211, "c": 7.464, "beta": 123.79}, "sites": [["Rb", "4c", 0.1142, 0, 0.8513], ["U", "2a", 0, 0.4823, 0], ["Os", "2b", 0, 0.4784, 0.5], ["Os", "4c", 0.2496, 0.2303, 0.5006], ["O", "4c", 0.075, 0.4758, 0.8092], ["O", "4c", 0.1147, 0.28, 0.5421], ["O", "4c", 0.1178, 0.6605, 0.5348], ["O", "4c", 0.1301, 0.2738, 0.1911], ["O", "4c", 0.1324, 0.6875, 0.1881], ["O", "4c", 0.1949, 0.9785, 0.4626]], "relaxed_in": "r²SCAN", "starting_structure": "a calculated one from the Alexandria database"}, "values": {"sites": {"Rb": {"Vzz_1e21_V_per_m2": -1.2, "asymmetry": 0.7, "isotope": "87Rb", "quadrupole_coupling_size_MHz": 3.88, "highest_NQR_line_MHz": 2.09}, "U": {"Vzz_1e21_V_per_m2": null}, "Os1": {"Vzz_1e21_V_per_m2": 14.4, "asymmetry": 0.62, "Vzz_axis": "towards a neighbouring O", "isotope": "189Os", "quadrupole_coupling_size_MHz": 299, "highest_NQR_line_MHz": 159}, "Os2": {"Vzz_1e21_V_per_m2": 15.7, "asymmetry": 0.69, "Vzz_axis": "at 89° to its shortest bond (to O)", "isotope": "189Os", "quadrupole_coupling_size_MHz": 327, "highest_NQR_line_MHz": 176}, "O1": {"Vzz_1e21_V_per_m2": 5.86, "asymmetry": 0.1, "isotope": "17O", "quadrupole_coupling_size_MHz": 3.62, "highest_NQR_line_MHz": 1.08}, "O2": {"Vzz_1e21_V_per_m2": 6.73, "asymmetry": 0.81, "isotope": "17O", "quadrupole_coupling_size_MHz": 4.17, "highest_NQR_line_MHz": 1.14}, "O3": {"Vzz_1e21_V_per_m2": 5.07, "asymmetry": 0.67, "isotope": "17O", "quadrupole_coupling_size_MHz": 3.14, "highest_NQR_line_MHz": 0.877}, "O4": {"Vzz_1e21_V_per_m2": 6.19, "asymmetry": 0.21, "isotope": "17O", "quadrupole_coupling_size_MHz": 3.83, "highest_NQR_line_MHz": 1.14}, "O5": {"Vzz_1e21_V_per_m2": 6.11, "asymmetry": 0.23, "isotope": "17O", "quadrupole_coupling_size_MHz": 3.78, "highest_NQR_line_MHz": 1.12}, "O6": {"Vzz_1e21_V_per_m2": 6.48, "asymmetry": 0.38, "isotope": "17O", "quadrupole_coupling_size_MHz": 4.01, "highest_NQR_line_MHz": 1.17}}}, "ground_state": {"method": "r²SCAN", "program": "dft", "energy_above_hull_meV_per_atom": 0, "magnetic_order": "antiferromagnetic"}, "notes_on_the_results": {"notes": ["In 10²¹ V/m², Vzz comes out as +13.1 (asymmetry 0.16) at U. That isn't given as a value, since the f shell may be partly filled, and this calculation can't be relied on for which of its orbitals are filled.", "By Löwdin's projections in the DFT code, Os1's d orbitals hold 5.72 electrons, and dxy + dx²−y² − (dxz + dyz)/2 − dz² is +0.02, with z along the axis of Vzz; Os2's d orbitals hold 5.71 electrons, and dxy + dx²−y² − (dxz + dyz)/2 − dz² is −0.01, with z along the axis of Vzz. These counts move charge from anions to cations, so they compare only between sites with like neighbours, and to about 0.03 electron. A positive imbalance makes Vzz more positive, but uneven p orbitals, which aren't counted, often outweigh it.", "At Rb, O1, O2, O3, O4, O5 and O6, a coarser mesh of k-points may change the gradient by up to a quarter, or by 0.04 × 10²¹ V/m² where it is small.", "We haven't compared a gradient at Os1 and Os2 with measurement, so the known error doesn't cover it.", "Where the asymmetry is near 1, Vzz's sign and axis say little.", "The remaining notes are on the crystal's structure and ground state.", "The crystal's relaxation began in space group R-3m with 18 atoms in the primitive cell, and didn't keep that symmetry.", "Against the structure on which the magnetic orders were first compared, the lowest one's relaxation shifts atoms by up to 0.16 Å."]}, "run_times": {"this_property": ["r²SCAN single point with electric field gradients (36 atoms, 200 k-points, spin-polarised): 7.4 min on 16 vCPUs (Intel Xeon).", "r²SCAN single point with electric field gradients on a coarser k-mesh as a check (36 atoms, 96 k-points, spin-polarised): 2.3 min on 16 vCPUs (Intel Xeon).", "r²SCAN single point (36 atoms, 168 k-points, spin-polarised): 4.6 min on 16 vCPUs (Intel Xeon).", "Together these used 3.8 vCPU-hours."]}}